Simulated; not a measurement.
{"formula": "SrBiBS4", "space_group": "C2/m", "property": "refractive index and optical absorption", "method": {"name": "r²SCAN with spin–orbit coupling, by independent particles, with the shift that would give HSE06's gap without the coupling, and without excitons, local fields or phonons", "program": "dft", "known_error": "In our tests it missed 15 measured gaps of compounds of Tl, Pb or Bi by 0.4 eV on average, mostly too low, and eight refractive indices were 4% too high."}, "notes": ["Each transition is smeared by 0.1 eV, which limits how well an onset is placed.", "Local fields, which are strong in a molecule or a molecular ion, would lower the index most along its bonds, and can halve the birefringence.", "The remaining notes are on the crystal's structure and ground state.", "Without spin–orbit coupling, the gap in r²SCAN+rVV10 of a compound of Pb, Bi or Po can be far wider than the real one, as it is in PbTe and Bi₂Te₃.", "With spin–orbit coupling a gap in r²SCAN+rVV10 is usually too narrow, so it needn't be nearer the real one than the gap without."], "values": {"refractive_index_at_long_wavelengths": 2.64, "electronic_permittivity": 6.98, "refractive_index_at_589_nm": 2.98, "refractive_index_at_589_nm_by_polarisation": {"at 35° from a": 2.58, "at 23° from c": 2.94, "along b": 3.36}, "birefringence_at_long_wavelengths": 0.457, "birefringence_at_589_nm": 0.777, "abbe_number": null, "onset_of_direct_absorption_at_1_per_μm_eV": 2.39, "onset_above_band_gap_eV": 0.31, "onset_of_direct_absorption_at_10_per_μm_eV": 2.73, "direct_absorption_at_589_nm_per_μm": 0, "efficiency_of_an_ideal_solar_cell_0.5_μm_thick_by_direct_absorption_percent": 12.7}, "structure": {"cell": {"a": 14.269, "b": 6.168, "c": 7.489, "beta": 102.11}, "sites": [["Sr", "4i", 0.1836, 0, 0.1862], ["Bi", "4i", 0.4605, 0, 0.2421], ["B", "4i", 0.1058, 0, 0.6533], ["S", "4i", 0.0343, 0, 0.8241], ["S", "4i", 0.3383, 0, 0.9432], ["S", "8j", 0.1411, 0.2518, 0.5661]], "relaxed_in": "r²SCAN+rVV10", "starting_structure": "a calculated one, made by putting other elements into a structure from the Materials Project or the Crystallography Open Database and relaxing it with the learned potential PET-OMat"}, "ground_state": {"method": "r²SCAN+rVV10", "program": "dft", "energy_above_hull_meV_per_atom": 19, "magnetic_order": "none"}, "notes_on_the_results": {"notes": ["Every transition is moved up by 0.43 eV, which without the coupling would make the least direct gap 2.55 eV, as in HSE06. The coupling narrows r²SCAN's least direct gap by 0.23 eV, to 1.89 eV, which the shift makes 2.32 eV. It narrows r²SCAN's band gap by 0.30 eV, and the same change turns the 2.38 eV in HSE06 into 2.08 eV.", "Some polarisation reaches 1 per μm at 2.36 eV, and at 2.47 eV all of them do, a spread of 0.11 eV. The first polarisation lies along b and the last at 28° from a, 90° apart.", "Up to 9 eV, the mean ε₂, smoothed, has peaks of 8.2 at 3.5 eV and 8.0 at 5.1 eV.", "The mean index rises by 0.4706 from 656 to 486 nm, for an Abbe number of 4.2, which doesn't count, since the crystal absorbs at or near those wavelengths.", "Sunlight (AM1.5G) offers 12.8 mA/cm² above the band gap of 2.08 eV, of which a film 500 nm thick on a mirror, with no reflection at its front, absorbs 7.8 by direct transitions. With only the radiative loss of a perfect absorber with that gap, a film's efficiency would be 12.7%.", "Without the coupling, by the same functional and shift, absorption would reach 1 per μm at 2.68 eV, which is 0.30 eV above its band gap of 2.38 eV; the spread between polarisations would be 0.30 eV; the index at 589 nm would be 2.84; a film's efficiency would be 8.3%."]}, "run_times": {"this_property": ["r²SCAN single point, 2 runs (14 atoms): 11 s (36 k-points) and 19 s (120 k-points) on 4 vCPUs (AMD EPYC).", "r²SCAN single point with band energies (14 atoms, 36 k-points, bands at 78 k-points): 8 s on 16 vCPUs (AMD EPYC).", "r²SCAN single point with band energies (14 atoms, 36 k-points, bands at 20 k-points): 13 s on 4 vCPUs (AMD EPYC).", "HSE06 single point with band energies (14 atoms, 36 k-points, bands at 7 k-points): 32 s on 16 vCPUs (AMD EPYC).", "r²SCAN+SOC single point with band energies (14 atoms, 36 k-points, with a search for the band edges over many further k-points): 13 s on 16 vCPUs (AMD EPYC).", "r²SCAN+SOC single point with independent-particle optics (14 atoms, 48 k-points, 1,296-point k-mesh for the optics, 140 empty bands): 24 min on 32 vCPUs (AMD EPYC).", "r²SCAN single point with independent-particle optics (14 atoms, 48 k-points, 1,296-point k-mesh for the optics, 70 empty bands): 2.2 min on 16 vCPUs (AMD EPYC).", "r²SCAN single point with independent-particle optics (14 atoms, 60 k-points, 70 empty bands): 8.2 min on 4 vCPUs (AMD EPYC).", "Together these used 14 vCPU-hours."]}}